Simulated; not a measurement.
{"material": "amorphous In₆₄Si₂₀Zn₁₆ oxide", "family": "amorphous oxide semiconductors", "design": {"base": "In", "second": "Si", "second_percent": 20, "third": "Zn", "third_percent": 16, "fourth": null, "fourth_percent": 0}, "nominal_atomic_percent": {"In": 25.4, "O": 60.32, "Si": 7.94, "Zn": 6.35}, "method": "One cell of this glass, which learned potentials quenched from the melt and DFT then relaxed. One cell's values scatter about the glass's. Springs kept the hot anions from pairing. So fast a quench leaves more disorder than a real glass has, and the composition may really crystallise or unmix. VASP then calculated the cells in r²SCAN+rVV10 at one k-point, without spin. A cell counts as relaxed if no force is over 0.15 eV/Å. A learned potential proposes how the ions follow a strain or a field, and directions in which it slides are pinned. That can leave one cell's modulus a fifth too high. The moduli are Voigt's averages, an upper bound. Neighbours are counted within 1.32 times the cation's usual distance to its three nearest anions, and their means are over the cations. The mean bond length averages each kind of bond's median. The formation energy is from the elements' crystals and molecules, whose runs had their own cutoff and k-meshes, with no correction. The electrons' responses are plain r²SCAN's. ε∞ is from our DFT code, by perturbation theory on a 3×3×3 mesh, with the cells as VASP had relaxed them. The ions' part of κ is VASP's, with Born charges from a finite field at one k-point. The spectrum is VASP's, of independent electrons on a 3×3×3 mesh, with the empty bands raised by HSE06's shift. Tauc's line is fitted where α is 30,000 to 200,000 per cm, and no gap is given where it ends well below the cells' lowest transitions. The index is at 633 nm, from our DFT code's ε∞, with that spectrum's dispersion.", "check_against_measurements": {"summary": "Against measurements on dense films and bulk glasses of oxides and oxynitrides, this method's mean error, and its root-mean-square error in a change, were: density 1% low and 5% (45 cases); Young's modulus 18% low and 21% (29 cases); index 1% high and 3% (34 cases); dielectric constant κ 3% low and 37% (76 cases); Tauc gap 13% low and 23% (31 cases, and 1 with no value). Over amorphous materials of all sorts, they were 1% high and 2% for 50 bond lengths, and 1% high and 13% for 53 coordination numbers. No formation energy or thermal conductivity was compared. Those cases had ε∞ from VASP's finite field at one k-point, so the index and κ with our DFT code's ε∞ haven't been compared with measurements.", "properties": {"density": {"bar": "met", "least_change_taken_as_resolved": "12%"}, "Young's modulus": {"bar": "missed, with an error in a change of 21% (23% among films), against a bar of 11% and 64% for predicting no change", "least_change_taken_as_resolved": "26%"}, "refractive index": {"bar": "missed, with an error in a change of 4.1% among films, against a bar of 3.5% and 19% for predicting no change", "least_change_taken_as_resolved": "7%"}, "dielectric constant κ": {"bar": "missed, with an error in a change of 37% (45% among films), against a bar of 15% and 90% for predicting no change", "least_change_taken_as_resolved": "57%"}, "mean bond length": {"bar": "missed, with an error in a change of 2.7% among films, against a bar of 2% and 22% for predicting no change", "least_change_taken_as_resolved": "4%"}, "mean coordination number": {"bar": "missed, with an error in a change of 13% (15% among films), against a bar of 10% and 69% for predicting no change", "least_change_taken_as_resolved": "17%"}}}, "atoms_in_the_cell": {"In": 26, "O": 61, "Si": 8, "Zn": 6}, "density_g_per_cm3": 5.855, "youngs_modulus_gpa": 96.415, "mean_coordination": 5.175, "mean_bond_length_angstrom": 2.051, "formation_energy_ev_per_atom": -2.024, "static_dielectric_constant": 14.023, "refractive_index": 2.015, "bulk_modulus_gpa": 89.174, "shear_modulus_gpa": 36.526, "electronic_dielectric_constant": 3.885, "hse06_gap_between_levels_at_gamma_ev": 2.248, "failures": [], "structure_from_the_learned_potential": {"cubic_cell_side_angstrom": 10.946, "positions_angstrom": {"In": [[6.111, 0.321, 10.086], [1.776, 4.04, 2.37], [4.169, 4.465, 5.142], [2.305, 6.843, 10.909], [8.086, 5.965, 2.918], [4.361, 5.903, 8.014], [1.731, 10.425, 6.496], [10.202, 5.309, 0.592], [5.011, 8.625, 2.628], [7.662, 0.14, 2.228], [4.297, 8.381, 5.971], [9.736, 9.078, 8.125], [6.716, 8.08, 8.305], [7.059, 5.537, 5.844], [3.976, 0.914, 1.664], [1.922, 7.254, 3.252], [10.734, 4.555, 5.236], [9.964, 9.064, 3.447], [5.032, 0.329, 4.675], [4.258, 3.645, 10.655], [0.212, 10.224, 0.908], [8.656, 0.731, 5.944], [8.108, 8.485, 0.294], [3.582, 1.526, 7.966], [1.557, 4.411, 8.582], [7.063, 2.948, 0.923]], "O": [[6.61, 9.323, 1.577], [5.821, 1.172, 2.936], [5.538, 1.174, 8.294], [1.866, 0.315, 0.244], [7.457, 4.105, 7.452], [0.2, 3.42, 0.809], [4.425, 3.762, 7.276], [2.686, 2.847, 9.38], [3.568, 5.153, 3.161], [8.921, 1.398, 8.009], [8.771, 5.137, 4.744], [8.842, 7.632, 9.271], [2.543, 10.727, 8.654], [4.007, 7.0, 1.352], [4.223, 10.335, 10.767], [10.184, 1.82, 5.012], [0.095, 2.106, 9.193], [7.353, 7.527, 6.386], [6.142, 4.265, 4.481], [4.95, 6.205, 6.018], [5.357, 4.551, 1.278], [0.838, 6.539, 5.014], [3.358, 5.404, 9.796], [8.472, 4.414, 1.498], [6.416, 6.057, 8.886], [2.02, 3.906, 5.184], [8.473, 7.846, 4.19], [10.149, 10.514, 9.83], [6.743, 1.521, 5.66], [2.19, 5.983, 7.31], [3.981, 2.259, 4.906], [7.123, 9.511, 9.669], [9.129, 6.978, 1.362], [8.323, 10.304, 4.253], [10.827, 10.766, 7.452], [1.671, 1.567, 3.966], [3.819, 10.508, 6.146], [6.426, 3.659, 9.889], [10.674, 0.801, 2.49], [10.819, 7.439, 7.325], [0.555, 5.807, 9.895], [6.031, 6.569, 2.86], [10.918, 4.105, 3.29], [1.912, 8.806, 10.458], [5.192, 1.888, 0.301], [0.33, 10.353, 4.737], [7.716, 1.048, 0.272], [4.661, 8.03, 8.013], [1.296, 6.02, 1.632], [0.743, 8.739, 2.393], [2.886, 2.739, 1.259], [3.84, 10.346, 3.003], [3.67, 7.847, 4.048], [6.06, 9.225, 4.893], [9.255, 9.746, 1.519], [8.317, 9.681, 6.628], [2.121, 8.405, 6.388], [10.716, 4.465, 7.352], [1.973, 1.644, 6.607], [8.839, 4.752, 9.496], [8.178, 2.142, 2.731]], "Si": [[1.248, 7.069, 6.522], [10.294, 0.768, 8.722], [7.654, 8.852, 5.264], [0.178, 0.889, 4.042], [4.775, 5.76, 2.172], [7.267, 4.69, 9.009], [2.395, 2.33, 5.195], [2.725, 10.202, 10.174]], "Zn": [[6.828, 2.611, 3.984], [10.016, 6.156, 8.61], [9.88, 2.813, 2.25], [9.492, 3.255, 8.251], [6.124, 2.631, 7.157], [1.352, 2.205, 10.79]]}}, "structure_relaxed_by_dft": {"cubic_cell_side_angstrom": 10.909, "positions_angstrom": {"In": [[6.099, 0.298, 10.067], [1.755, 4.026, 2.359], [4.156, 4.476, 5.13], [2.267, 6.809, 10.857], [8.049, 5.914, 2.922], [4.332, 5.897, 8.002], [1.7, 10.392, 6.467], [10.145, 5.272, 0.572], [4.977, 8.611, 2.597], [7.656, 0.134, 2.222], [4.286, 8.374, 5.958], [9.68, 9.053, 8.126], [6.672, 8.062, 8.308], [7.039, 5.538, 5.836], [3.926, 0.93, 1.684], [1.925, 7.21, 3.24], [10.695, 4.511, 5.211], [9.936, 8.99, 3.426], [5.047, 0.344, 4.667], [4.242, 3.614, 10.589], [0.241, 10.17, 0.892], [8.657, 0.733, 5.919], [8.093, 8.432, 0.307], [3.578, 1.474, 7.907], [1.548, 4.356, 8.53], [7.001, 2.916, 0.95]], "O": [[6.589, 9.295, 1.557], [5.802, 1.197, 2.909], [5.531, 1.144, 8.265], [1.92, 0.316, 0.271], [7.436, 4.134, 7.452], [0.193, 3.398, 0.78], [4.42, 3.76, 7.253], [2.689, 2.801, 9.324], [3.553, 5.141, 3.147], [8.864, 1.404, 7.999], [8.739, 5.1, 4.748], [8.821, 7.577, 9.264], [2.501, 10.679, 8.624], [3.979, 6.976, 1.325], [4.236, 10.214, 10.707], [10.184, 1.828, 4.99], [0.107, 2.127, 9.138], [7.323, 7.516, 6.394], [6.12, 4.296, 4.436], [4.938, 6.209, 6.011], [5.336, 4.525, 1.258], [0.817, 6.519, 4.986], [3.333, 5.371, 9.766], [8.404, 4.389, 1.484], [6.368, 6.056, 8.931], [2.004, 3.907, 5.154], [8.439, 7.795, 4.195], [10.159, 10.493, 9.808], [6.741, 1.531, 5.644], [2.174, 5.956, 7.276], [3.98, 2.267, 4.888], [7.174, 9.503, 9.623], [9.112, 6.94, 1.389], [8.305, 10.253, 4.242], [10.754, 10.746, 7.404], [1.685, 1.579, 3.912], [3.806, 10.519, 6.15], [6.389, 3.617, 9.852], [10.656, 0.799, 2.448], [10.78, 7.441, 7.297], [0.556, 5.761, 9.846], [6.016, 6.569, 2.817], [10.855, 4.1, 3.255], [1.857, 8.781, 10.443], [5.145, 1.841, 0.287], [0.338, 10.319, 4.704], [7.709, 1.056, 0.277], [4.62, 8.028, 8.015], [1.277, 5.996, 1.62], [0.771, 8.712, 2.385], [2.885, 2.757, 1.255], [3.82, 10.325, 3.019], [3.67, 7.815, 4.037], [6.038, 9.21, 4.886], [9.241, 9.696, 1.514], [8.289, 9.66, 6.618], [2.124, 8.385, 6.353], [10.661, 4.453, 7.323], [1.946, 1.649, 6.57], [8.803, 4.74, 9.509], [8.173, 2.109, 2.765]], "Si": [[1.238, 7.053, 6.49], [10.256, 0.784, 8.691], [7.633, 8.828, 5.258], [0.193, 0.889, 3.999], [4.759, 5.743, 2.151], [7.23, 4.69, 9.02], [2.39, 2.33, 5.164], [2.729, 10.144, 10.139]], "Zn": [[6.817, 2.636, 3.98], [9.989, 6.126, 8.553], [9.835, 2.794, 2.208], [9.428, 3.259, 8.239], [6.126, 2.622, 7.165], [1.361, 2.182, 10.749]]}}, "run_times": ["r²SCAN response to a field in our DFT code, 4 runs (101 to 103 atoms): 25 to 34 s each on one H100."]}